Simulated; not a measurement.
{"formula": "Sr6CaZr(BO3)6", "space_group": "R-3", "property": "point defect", "of": {"defect": "Sr vacancy"}, "method": {"name": "r²SCAN supercell at one k-point, searched from several starting structures in PBEsol, corrected for its size, and set against HSE06's band edges", "program": "VASP 6.6.1, with our DFT code for the band edges and the permittivity, and pydefect 0.10.1 for the correction"}, "notes": ["Charges from +4 to −2 were calculated, in a supercell of 128 atoms whose images lie 12.3 Å apart. There, at one mean-value k-point, away from Γ, VASP relaxed 61 defect structures with PBEsol, and then, with r²SCAN, the best at each charge that the defect held. A relaxation stops, often at its first step in the second functional, once it is predicted to gain under 4 meV more in the first or 8 meV in the second, and that gain is counted. One that runs out of steps may have up to 50 meV left. The size correction (after Kumagai and Oba) uses a static permittivity of 11.7 to 12.0 by axis.", "Each charge's spin was chosen at a k-point that splits degenerate levels, and in PBEsol unless another came close there, so a higher one may be the true one. Only the nearest neighbours are listed, so longer bonds may be left out.", "The remaining notes are on the crystal's structure and ground state.", "The gap in r²SCAN is typically 20 to 30% too narrow, by our tests."], "caution": "Some of these results are doubtful; see the notes after them.", "values": {"stable_charges": null, "transition_levels": null, "formation_energy_with_fermi_level_at_valence_band_top_eV": null, "formation_energy_with_fermi_level_in_mid_gap_eV": null}, "structure": {"cell": {"a": 12.298, "c": 9.349}, "sites": [["Sr", "18f", 0.0365, 0.4664, 0.3133], ["Ca", "3a", 0, 0, 0], ["Zr", "3b", 0, 0, 0.5], ["B", "18f", 0.0598, 0.1968, 0.2371], ["O", "18f", 0.006, 0.264, 0.1906], ["O", "18f", 0.0353, 0.8673, 0.1531], ["O", "18f", 0.0449, 0.1601, 0.3819]], "relaxed_in": "r²SCAN", "starting_structure": "a calculated one from the Materials Cloud three-dimensional crystals database, as copied in the data set Massive Atomic Diversity"}, "ground_state": {"method": "r²SCAN", "program": "our DFT code", "energy_above_hull_meV_per_atom": 0, "magnetic_order": "none"}, "notes_on_the_results": {"notes": ["The band edges are HSE06's, by our DFT code, 6.1 eV apart. Aligned by the mean electrostatic potential, HSE06's valence-band top lies 0.84 eV below r²SCAN's, and its conduction-band bottom 0.39 eV above r²SCAN's, whose gap is 4.85 eV with the supercell's settings. Unless it is said below, a deep level stays put while those edges move, so its depth changes by that edge's shift.", "The defect's levels aren't settled, since at a charge of +4 a run didn't finish or didn't settle.", "The study goes on without counting those runs of the defect, so none of the numbers below is settled. That leaves no calculated state at a charge of +4, though one there may be stable. It may lie far lower, so any formation energy below may be far too high, and any charge beyond those that were calculated is a guess. As the Fermi level rises through the gap, the defect's charge goes from +3 to +2, then −1, then −2. (+3/+2) lies 0.46 eV above the valence-band top and 5.62 eV below the conduction-band bottom. (+2/−1) isn't settled: it comes out 0.86 eV above the valence-band top and 5.23 eV below the conduction-band bottom, but would move towards the trapped hole's level by as much as that one is too deep, divided by its change of charge. The crossing (+2/−2) doesn't depend on that, and lies 1.15 eV above the valence-band top. (−1/−2) lies 2.02 eV above the valence-band top and 4.06 eV below the conduction-band bottom: its hole traps itself on a single O (one with 1 B, 1 Ca and 1 Sr neighbours). That comes from the closed shell's own orbital, counted from the band edge, which avoids the self-interaction that spreads such a carrier. This level moves with that edge, so HSE06's shift is no part of its depth.", "At a charge of −2, its 9 nearest O (at first 2.48 to 2.93 Å away) move by up to 0.3 Å outwards, and its 2 nearest B (at first 2.96 to 3.00 Å away) move about 0.05 Å outwards. At a charge of +2, with two unpaired electrons and 95% of the atoms' spin on two O, one O atom nearby moves 1.6 Å towards the site, and then has 1 O at 1.23 Å, while one other O atom moves 1.1 Å towards the site. At a charge of +3, with one unpaired electron and 93% of the atoms' spin on two O, one O atom nearby moves 2.3 Å, into the empty site, and then has 1 O at 1.24 Å, while one other O atom moves 2.0 Å towards the site. At a charge of −1 the defect has the trapped hole. 73% of its orbital is on one O, with 22% in all on two more O nearby. The first O's bond to B, of 1.35 Å, lengthens by 0.03 Å, its bond to Ca, of 2.30 Å, lengthens by 0.16 Å, and its bond to Sr, of 2.60 Å, lengthens by 0.26 Å. The O moves 0.20 Å relative to those neighbours.", "Formation energy, not settled: 0.63 eV with the Fermi level in mid-gap (1.66 eV at the valence-band top and −5.45 eV at the conduction-band bottom), under the conditions of growth that favour the defect most, with a chemical potential, counted from the element at 0 K, of −5.74 eV for Sr, in equilibrium with O₂ gas at 1000 K and 1 bar, solid SrCaB₂O₅ (structure by analogy), solid SrZr(BO₃)₂ from OQMD and solid SrB₂O₄ from the Materials Project. Under the conditions that favour it least, it costs 3.38 eV more. Where the energy is below zero, the defect would form until it had moved the Fermi level.", "At a charge of −1 the defect can capture an electron from the conduction-band bottom, which frees 4.06 eV. Its luminescence isn't settled, since its levels aren't, so these numbers are only for information. The atoms then move, by 3.0 amu^½ Å in mass-weighted distance, and give 1.26 eV to phonons, so the emission peaks at 2.80 eV. Of that relaxation, 0.38 eV is the correction for the cell's size, mostly for the ions' polarisation beyond it. The motion and its forces are only those within the cell. By the forces that set off that motion, the phonons' mean energy is 86 meV, and so the Huang–Rhys factor is 15. That makes the band 0.78 eV wide at half its height in the cold, and 0.80 eV at 300 K. The two states' parabolas cross 1.6 eV up, which is the classical barrier to capture without light. Any error in HSE06's gap passes into these energies.", "At a charge of +2 and 0 at least one starting structure didn't settle, or rearranged the whole cell, and is left out. At a charge of 0 or above, the vacancy's holes can bond the anions around it in many ways. So further starting structures brought those anions together, or moved one towards the empty site. The most promising new structures, if any, were also relaxed in r²SCAN, and count where it finds them clearly lower. A still lower one isn't ruled out."], "on_the_method": {"known_error": "This sort of defect wasn't checked systematically, but donors' levels deeper than 0.1 eV were 0.4 eV from measured ones on average, and anion vacancies' 0.6 eV; formation energies were 0.5 eV off for Schottky and Frenkel pairs, nearly all in halides, and a like calculation of neutral oxygen vacancies was 0.8 eV off."}}, "run_times": {"this_property": ["Our DFT code, r²SCAN single point (32 atoms, 3×3×3 k-mesh): 9 s on 4 vCPUs (Intel Xeon 6975P-C).", "Our DFT code, HSE06 single point with band energies (32 atoms, 3×3×3 k-mesh, bands at 1 k-point): 1.8 min on 16 vCPUs (AMD EPYC).", "Our DFT code, r²SCAN single point with band energies (32 atoms, 54 k-points, bands at 4 k-points): 10 s on 16 vCPUs (AMD EPYC).", "Our DFT code, r²SCAN DFPT Γ-point phonons, permittivity and Born charges with their ground state (32 atoms, 3×3×3 k-mesh, further k-points of its own for the field's response): 59 s on 16 vCPUs (AMD EPYC).", "pydefect, finite-size charge corrections, 51 runs: 2 to 6 s each on 4 vCPUs, summing to 2.4 min.", "Its runs, timed or not, include those on the perfect crystal, and any on an element, but not those behind its hull of competing phases."]}}